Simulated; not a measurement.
{"series": "dissociative adsorption, as the site's atoms change (reaction: Si₃H₈(g) → SiH(SiH₃)₂* + H*; crystal: Ge; face: (001)-2×1; cover of the other sites: H; site: the two atoms of one dimer)", "what_changes": "the site's atoms", "about": "These values are gathered from the members' own records, and the series may have further members that aren't given here. A pair of members is compared in the methods that have both. The methods disagree on it if two put it in opposite orders, each by more than any stated margin, and it's otherwise too close to tell if one is within that margin. Signs are counted likewise. A percentage is null where the mean size is within the margin. Agreement between methods doesn't show that they're right.", "quantities": [{"quantity": "the barrier from the lowest earlier minimum on the surface to the saddle, in eV"}, {"quantity": "the largest rise on the whole way from the reactants to the products, any desorption included, in eV"}, {"quantity": "the saddle's energy from the gas, in eV"}, {"quantity": "the adsorption energy, in eV", "methods_and_checks": ["Plane-wave PAW DFT on slabs in the DFT code, with no zero-point terms. A learned potential proposed the structures, r²SCAN+rVV10 converged them, and any other method is a single point on those. This sort of step missed our check against measurements. Against 3 measured activation energies of hydrides' and HCl's sticking on Si(001) and Ge(001), with zero-point terms added and the lowest of our mechanisms for each, r²SCAN+rVV10 was off by 0.33 eV on average (98% of their mean size), and too low in each. On the same structures the error was 0.26 eV (77%) in HSE06-D3(BJ), 0.21 eV (62%) in rev-vdW-DF2, 0.19 eV (57%) in RPBE. An apparent activation energy of sticking is only a rough measure of the saddle's energy from the gas. RPBE has no dispersion term, so can put a state that dispersion binds, as it does a large adsorbed molecule, far too high. The methods' agreement is therefore also counted without it. A value “on a cluster” is a hybrid's on the slab, corrected to the named method on a cluster that is cut from it, and so isn't independent of that hybrid's."], "members": [{"member": "at the two atoms of one dimer (bare Ge and bare Ge)", "r²SCAN+rVV10": -0.59, "HSE06-D3(BJ)": -0.85, "rev-vdW-DF2": -0.56, "RPBE": 0.4, "ωB97M-V on a cluster": -0.77}, {"member": "at the two atoms of one dimer (bare Ge and bare Sn)", "note": "Its own record lists a doubt. Its reaction energy is for the product in which SiH(SiH₃)₂ goes to the Sn atom and H to the Ge atom, and its other values are for a path on which SiH(SiH₃)₂ goes to the Ge atom and H to the Sn atom.", "r²SCAN+rVV10": -0.61, "HSE06-D3(BJ)": -0.86, "rev-vdW-DF2": -0.56, "RPBE": 0.42, "ωB97M-V on a cluster": -0.77}], "agreement": {"margin": 0.03, "all methods but RPBE and ωB97M-V on a cluster": {"on_each_member's_sign": {"agree": 2, "disagree": 0}, "on_each_pair's_order": {"agree": 0, "disagree": 0, "too_close_to_tell": 1}}, "all methods": {"on_each_member's_sign": {"agree": 0, "disagree": 2}, "on_each_pair's_order": {"agree": 0, "disagree": 0, "too_close_to_tell": 1}}, "HSE06-D3(BJ) against r²SCAN+rVV10": {"on_each_member's_sign": {"agree": 2, "disagree": 0}, "on_each_pair's_order": {"agree": 0, "disagree": 0, "too_close_to_tell": 1}, "mean_difference": -0.255, "mean_absolute_difference_as_percent_of_the_mean_size": 42.5, "mean_absolute_difference_in_changes_between_members_as_percent_of_their_mean_size": null}, "rev-vdW-DF2 against r²SCAN+rVV10": {"on_each_member's_sign": {"agree": 2, "disagree": 0}, "on_each_pair's_order": {"agree": 0, "disagree": 0, "too_close_to_tell": 1}, "mean_difference": 0.04, "mean_absolute_difference_as_percent_of_the_mean_size": 6.7, "mean_absolute_difference_in_changes_between_members_as_percent_of_their_mean_size": null}, "RPBE against r²SCAN+rVV10": {"on_each_member's_sign": {"agree": 0, "disagree": 2}, "on_each_pair's_order": {"agree": 0, "disagree": 0, "too_close_to_tell": 1}, "mean_difference": 1.01, "mean_absolute_difference_as_percent_of_the_mean_size": 168.3, "mean_absolute_difference_in_changes_between_members_as_percent_of_their_mean_size": null}, "ωB97M-V on a cluster against r²SCAN+rVV10": {"on_each_member's_sign": {"agree": 2, "disagree": 0}, "on_each_pair's_order": {"agree": 0, "disagree": 0, "too_close_to_tell": 1}, "mean_difference": -0.17, "mean_absolute_difference_as_percent_of_the_mean_size": 28.3, "mean_absolute_difference_in_changes_between_members_as_percent_of_their_mean_size": null}}}, {"quantity": "the reaction energy, in eV", "methods_and_checks": ["Plane-wave PAW DFT on slabs in the DFT code, with no zero-point terms. A learned potential proposed the structures, r²SCAN+rVV10 converged them, and any other method is a single point on those. This sort of step missed our check against measurements. Against 3 measured activation energies of hydrides' and HCl's sticking on Si(001) and Ge(001), with zero-point terms added and the lowest of our mechanisms for each, r²SCAN+rVV10 was off by 0.33 eV on average (98% of their mean size), and too low in each. On the same structures the error was 0.26 eV (77%) in HSE06-D3(BJ), 0.21 eV (62%) in rev-vdW-DF2, 0.19 eV (57%) in RPBE. An apparent activation energy of sticking is only a rough measure of the saddle's energy from the gas. RPBE has no dispersion term, so can put a state that dispersion binds, as it does a large adsorbed molecule, far too high. The methods' agreement is therefore also counted without it. A value “on a cluster” is a hybrid's on the slab, corrected to the named method on a cluster that is cut from it, and so isn't independent of that hybrid's."], "members": [{"member": "at the two atoms of one dimer (bare Ge and bare Ge)", "r²SCAN+rVV10": -2.01, "HSE06-D3(BJ)": -2.23, "rev-vdW-DF2": -1.61, "RPBE": -0.86, "ωB97M-V on a cluster": -2.17}, {"member": "at the two atoms of one dimer (bare Ge and bare Sn)", "note": "Its own record lists a doubt. Its reaction energy is for the product in which SiH(SiH₃)₂ goes to the Sn atom and H to the Ge atom, and its other values are for a path on which SiH(SiH₃)₂ goes to the Ge atom and H to the Sn atom.", "r²SCAN+rVV10": -1.77, "HSE06-D3(BJ)": -2.03, "rev-vdW-DF2": -1.36, "RPBE": -0.47}], "agreement": {"margin": 0.03, "all methods but RPBE and ωB97M-V on a cluster": {"on_each_member's_sign": {"agree": 2, "disagree": 0}, "on_each_pair's_order": {"agree": 1, "disagree": 0}}, "all methods": {"on_each_member's_sign": {"agree": 2, "disagree": 0}, "on_each_pair's_order": {"agree": 1, "disagree": 0}}, "HSE06-D3(BJ) against r²SCAN+rVV10": {"on_each_member's_sign": {"agree": 2, "disagree": 0}, "on_each_pair's_order": {"agree": 1, "disagree": 0}, "mean_difference": -0.24, "mean_absolute_difference_as_percent_of_the_mean_size": 12.7, "mean_absolute_difference_in_changes_between_members_as_percent_of_their_mean_size": 16.7}, "rev-vdW-DF2 against r²SCAN+rVV10": {"on_each_member's_sign": {"agree": 2, "disagree": 0}, "on_each_pair's_order": {"agree": 1, "disagree": 0}, "mean_difference": 0.405, "mean_absolute_difference_as_percent_of_the_mean_size": 21.4, "mean_absolute_difference_in_changes_between_members_as_percent_of_their_mean_size": 4.2}, "RPBE against r²SCAN+rVV10": {"on_each_member's_sign": {"agree": 2, "disagree": 0}, "on_each_pair's_order": {"agree": 1, "disagree": 0}, "mean_difference": 1.23, "mean_absolute_difference_as_percent_of_the_mean_size": 64.8, "mean_absolute_difference_in_changes_between_members_as_percent_of_their_mean_size": 62.5}}}]}